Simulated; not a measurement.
{"formula": "Li5Ni3N3", "space_group": "P-62m", "property": "relaxed structure and formation energy", "method": {"name": "r²SCAN", "program": "dft", "known_error": "On compounds other than oxides and halides in our tests, it missed measured formation enthalpies by 0.06 eV per atom and volumes by 1.6% on average. Its competing phases and elements may have used any of our builds. Put on one zero, their energies agreed within 0.13 meV per atom in nine of ten, but about one magnetic run in fifty ended in another state."}, "notes": ["A learned potential took the relaxation's first steps, and DFT finished it. No distortion of lower symmetry was looked for, except any that an order of spins or orbitals brings, so the crystal may be unstable against one.", "The hull is built from a list of measured and predicted phases of these elements, in the same method. Most of those were relaxed by a learned potential and then loosely by DFT, which in a few left the potential's cell as it was.", "In our tests the cohesive energies of 22 transition metals missed by 0.4 eV per atom on average, and a compound carries its elements' errors in proportion.", "The states at the Fermi level are averaged over about 0.1 eV.", "A label such as Li1 counts that element's sites, in the structure's order.", "The formation energy is relative to bcc Li, ferromagnetic fcc Ni and N₂ molecules.", "Our list of phases has no other structure of this formula, so none was compared."], "structure": {"cell": {"a": 6.48, "c": 3.439}, "sites": [["Li", "2c", "1/3", "2/3", 0], ["Li", "3f", 0.2636, 0, 0], ["Ni", "3g", 0.6335, 0, 0.5], ["N", "3f", 0.6342, 0, 0]], "relaxed_in": "r²SCAN", "before_relaxation": {"source": "a calculated one from the Materials Project", "space_group": "P-62m", "cell": {"a": 6.447, "c": 3.45}, "sites": [["Li", "2c", "1/3", "2/3", 0], ["Li", "3f", 0.2634, 0, 0], ["Ni", "3g", 0.6321, 0, 0.5], ["N", "3f", 0.6338, 0, 0]]}}, "values": {"formation_energy_eV_per_atom": -0.406, "energy_above_hull_meV_per_atom": 0, "cohesive_energy_eV_per_atom": 3.7, "band_gap_eV": 0.0, "states_at_fermi_level_per_eV_per_atom": 0.3, "unenhanced_sommerfeld_coefficient_mJ_per_K2_per_mol_of_atoms": 0.71, "density_g_per_cm3": 3.36, "volume_Å3_per_atom": 11.37, "magnetic_order": "none", "dimensions_of_bonding": 3, "is_polar": false, "nearest_neighbours_Å": {"Ni–N": 1.72, "Li–N": 2.06}, "neighbours": {"Li1": "3 N at 2.06 Å, 3 Li at 2.42 Å and 6 Ni at 2.68 Å", "Li2": "3 N (2 at 2.12 and 1 at 2.40 Å, the nearest two 151° apart), 2 Li at 2.42 Å and 4 Ni at 2.73 Å", "Ni": "2 N at 1.72 Å (180° apart) and 8 Li (4 at 2.68 and 4 at 2.73 Å)", "N": "2 Ni at 1.72 Å (180° apart) and 5 Li (2 at 2.06, 2 at 2.12 and 1 at 2.40 Å) [distorted NNi₂Li₅ pentagonal bipyramid]"}, "shortest_distances_of_other_pairs_Å": {"Ni–Ni": 3.44}, "lowest_mixture_of_other_formulas": [{"formula": "Li2NiN", "space_group": "P-3m1", "share_of_atoms": 0.849, "formation_energy_eV_per_atom": -0.407, "structure_is_from": "our own calculations"}, {"formula": "LiN2", "space_group": "P6_3/mmc", "share_of_atoms": 0.091, "formation_energy_eV_per_atom": -0.28, "structure_is_from": "our own calculations"}, {"formula": "Ni", "share_of_atoms": 0.061}], "energy_above_that_mixture_meV_per_atom": -36}, "notes_on_the_results": {"notes": ["Through its 3 N, Li1 shares edges with 3 Li, and corners with 6 Li (Li–N–Li 130 to 159°). Through its 3 N, Li2 shares edges with 2 Li, and corners with 8 Li (Li–N–Li 89 to 159°). That count leaves out Ni.", "The relaxed crystal is itself among the listed phases, one from the Materials Project, and the Materials Project or the COD lists a sample in its space group.", "No lower state came from starting with parallel or opposed spins. The first, coarse run had moments, which died in the relaxation."]}, "run_times": {"relaxation_and_ground_state": ["r²SCAN single point, 7 runs (11 atoms): from 7 s (112 k-points, spin-polarised) to 31 s (360 k-points, spin-polarised, light settings) on 4 vCPUs (AMD EPYC), summing to 2.1 min.", "r²SCAN single point, 4 runs (22 atoms, 180 k-points, spin-polarised, light settings): 9 to 19 s each on 16 vCPUs (AMD EPYC), summing to 59 s.", "r²SCAN relaxation, 2 runs (11 atoms, 396 k-points, spin-polarised): 15 s (8 steps) and 29 s (7 steps) on 16 vCPUs.", "r²SCAN single point with band energies (11 atoms, 432 k-points, bands at 158 k-points): 9 s on 16 vCPUs (AMD EPYC).", "Together these used 38 vCPU-minutes."]}}